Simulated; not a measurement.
{"formula": "Ba4Ru3O10", "space_group": "Cmce", "property": "relaxed structure and ground state", "method": {"name": "optB86b-vdW", "program": "VASP 6.6.1", "in_general": "The crystal is relaxed with density functional theory in VASP, a plane-wave PAW code, using optB86b-vdW, a nonlocal van der Waals functional, with spin. DFT starts from a learned potential's guess (PET-MAD or PET-OMat) where that lies near the starting structure, and from the starting structure too where the guess goes far. A few collinear magnetic orders are tried wherever a moment survives, and the relaxation keeps the starting symmetry unless such an order lowers it. All this is at 0 K, for perfectly ordered crystals, without zero-point energy, spin–orbit coupling or a Hubbard U. VASP gives the energies, forces and stresses, and our own optimiser moves the atoms and the cell, with the stress corrected for the finite cutoff.", "caveats": ["The ground state's runs didn't search the filling of the open d or f shell, so a state of lower energy, perhaps with a gap, may have been missed."]}, "values": {"volume_Å3_per_atom": 14.62, "density_g_per_cm3": 6.76, "formation_energy_eV_per_atom": -2.134, "band_gap_eV": 0.08, "least_direct_gap_eV": 0.12, "magnetic_order": "antiferromagnetic", "net_spin_moment_μB_per_formula_unit": 0.0, "largest_atomic_spin_moment_μB": 0.73}, "structure": {"cell": {"a": 5.749, "b": 13.257, "c": 13.043}, "sites": [["Ba", "8f", 0, 0.0354, 0.3618], ["Ba", "8f", 0, 0.2383, 0.1111], ["Ru", "4a", 0, 0, 0], ["Ru", "8f", 0, 0.1246, 0.8502], ["O", "8e", 0.25, 0.3763, 0.25], ["O", "8f", 0, 0.0348, 0.1534], ["O", "8f", 0, 0.2295, 0.3538], ["O", "16g", 0.2305, 0.1112, 0.9655]], "relaxed_in": "optB86b-vdW", "starting_structure": "a calculated one from the Materials Project", "before_relaxation": {"space_group": "Cmce", "cell": {"a": 5.823, "b": 13.325, "c": 13.107}, "sites": [["Ba", "8f", 0, 0.0352, 0.3616], ["Ba", "8f", 0, 0.2403, 0.1118], ["Ru", "4a", 0, 0, 0], ["Ru", "8f", 0, 0.1233, 0.8515], ["O", "8e", 0.25, 0.3796, 0.25], ["O", "8f", 0, 0.034, 0.1518], ["O", "8f", 0, 0.2334, 0.353], ["O", "16g", 0.2308, 0.1099, 0.9651]]}}, "notes_on_the_results": {"notes": ["Relaxed Ba₄Ru₃O₁₀: space group Cmce, 34 atoms in the primitive cell, 14.62 Å³ per atom, 6.76 g/cm³", "Neighbours: Ba1 has 10 O at 2.58 to 2.94 Å. Ba2 has 10 O at 2.72 to 3.17 Å [1 more O at 3.38 Å]. Ru1 has 6 O (4 at 2.03 and 2 at 2.05 Å) and 2 Ru at 2.56 Å [RuO₆ octahedron, angles 81 to 99°]. Ru2 has 6 O (3 at 1.94, 2 at 2.01 and 1 at 2.11 Å) and 1 Ru at 2.56 Å [RuO₆ octahedron, angles 82 to 95°]. O1 has 2 Ru at 1.94 Å (179° apart) and 4 Ba (2 at 2.94 and 2 at 2.95 Å). O2 and O4 have 2 Ru at 2.01 to 2.11 Å (76 to 78° apart) and 4 Ba at 2.72 to 2.91 Å. O3 has 1 Ru at 1.94 Å and 4 Ba (1 at 2.58, 2 at 2.91 and 1 at 3.17 Å). The shortest Ba–Ru distance is 3.43 Å and Ba–Ba 3.73 Å.", "Formation energy: −2.134 eV per atom, from bcc Ba (space group Im-3m), hcp Ru (space group P6_3/mmc) and O₂ molecules.", "Magnetism: antiferromagnetic, with no net moment. Spins are opposed in all of the Ru2–Ru2 pairs at 3.88 Å and in all at 5.12 Å. The spins form alternating (001) layers, 2.6 to 3.9 Å apart. The pairs that O bridges at over 140° are Ru–O–Ru at 3.88 Å (179°), all opposed. The moments within atomic spheres, whose radii are about 0.4 of each atom's shortest bond and so grow with it, are Ru2 ±0.73, O2 ±0.04, O3 ±0.12, O4 ±0.05 μB.", "This is the lowest state found from eight collinear starts. On the structure relaxed from parallel spins, rougher runs with fewer k-points give the states these energies in meV per magnetic atom, by the share of Ru2–Ru2 pairs that are opposed: this order (all at 3.87 Å, all at 5.11 Å and all at 5.90 Å), −11.1; parallel (0.5 μB on Ru), 0; none at 3.87 Å, none at 5.11 Å and all at 5.90 Å (0.5 μB on Ru), +2.2; none at 3.87 Å, all at 5.11 Å and all at 5.90 Å (0.5 μB on Ru), +5.9. With each relaxed and with the full k-points, this state lies 19.3 meV per magnetic atom below parallel spins. The list leaves out further states, from +11.9 up. The atoms that count as magnetic here are 2/3 of the Ru.", "Band gap (optB86b-vdW): 0.08 eV, indirect, from a point near k = (0.33, 0.92, 0) to the zone-boundary point k = (0.5, 0.5, 0). At their nearest, the two edges' k-points lie 0.27 Å⁻¹ apart. The least direct gap is 0.12 eV, at a point near k = (0.4, 1, 0). Here k is in the reciprocal axes of the conventional cell."]}, "run_times": {"this_calculation": ["The learned potential PET-MAD, first guess at the structure, which DFT may not use (34 atoms): 12 s on 4 vCPUs (AMD EPYC).", "VASP, optB86b-vdW single point, 11 runs: from 2.9 min (34 atoms, 24 k-points, light settings) to 25 min (68 atoms, 12 k-points, spin-polarised, light settings) on 32 vCPUs, summing to 2.1 h.", "The learned potential PET-OMat, finite-difference Hessian to precondition DFT's relaxation, 2 runs (34 atoms): 16 s each on 4 vCPUs (AMD EPYC).", "VASP, optB86b-vdW relaxation, 2 runs (34 atoms, 48 k-points, spin-polarised): 31 min (4 steps) and 71 min (5 steps) on 32 vCPUs (AMD EPYC).", "VASP, optB86b-vdW single point with band energies (34 atoms, 120 k-points, bands at 128 k-points, spin-polarised): 53 min on 32 vCPUs (AMD EPYC).", "Together these used 151 vCPU-hours."]}}